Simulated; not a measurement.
{"series": "A molecule breaks one of a surface atom's bonds (the etchant: HF; the proton's relay: HF; the surface: α-cristobalite SiO₂(101) with 4.9 single silanols per nm²; the site: 1; the bond: to *O (a back bond); the atom's bonds to the solid: 3)", "what_changes": "the atom's end groups", "about": "These values are gathered from the members' own records, and the series may have further members that aren't given here. A pair of members is compared in the methods that have both. The methods disagree on it if two put it in opposite orders, each by more than any stated margin, and it's otherwise too close to tell if one is within that margin. Signs are counted likewise. A percentage is null where the mean size is within the margin. Agreement between methods doesn't show that they're right.", "quantities": [{"quantity": "the barrier from the lowest earlier minimum on the surface to the saddle, in eV", "methods_and_checks": ["Plane-wave PAW DFT on slabs in the DFT code, with no zero-point terms. A learned potential proposed the structures, r²SCAN+rVV10 converged them, and any other method is a single point on those. Where 17 saddles from the same search were set against experiments, mostly for small molecules on silicon and metals, r²SCAN+rVV10's energy from the gas was off by 0.38 eV on average (70% of their mean size), and too low in 16. Against seven measured activation energies of eliminations from silanes, halodisilanes and germanes in the gas, r²SCAN+rVV10 with zero-point terms was off by 0.18 eV on average (8%), and missed our mark on the changes between like reactions (0.28 eV off, or about 100% of their mean size). On those molecules ωB97M-V (7%) and CCSD(T) (5%) met our marks. The highest step of one atom's removal didn't predict the measured activation energies of eight whole etches of Si and SiO₂, and missed our mark. Three of those, all by halogens or their atoms, had a stage for which no path to a stable product was found, and the other five were off by 0.8 eV on average (about 80%). RPBE has no dispersion term, so can put a state that dispersion binds, as it does a large adsorbed molecule, far too high. The methods' agreement is therefore also counted without it. A value “on a cluster” is a hybrid's on the slab, corrected to the named method on a cluster that is cut from it, and so isn't independent of that hybrid's."], "members": [{"member": "(OH)", "r²SCAN+rVV10": 1.39, "CCSD(T) on a cluster": 1.61, "HSE06-D3(BJ)": 1.54, "rev-vdW-DF2": 1.38, "RPBE": 1.56, "ωB97M-V": 1.47}, {"member": "F", "r²SCAN+rVV10": 1.44, "CCSD(T) on a cluster": 1.67, "HSE06-D3(BJ)": 1.59, "rev-vdW-DF2": 1.46, "RPBE": 1.57, "ωB97M-V": 1.52}], "agreement": {"margin": 0.03, "all methods but CCSD(T) on a cluster and RPBE": {"on_each_member's_sign": {"agree": 2, "disagree": 0}, "on_each_pair's_order": {"agree": 1, "disagree": 0}}, "all methods": {"on_each_member's_sign": {"agree": 2, "disagree": 0}, "on_each_pair's_order": {"agree": 0, "disagree": 0, "too_close_to_tell": 1}}, "HSE06-D3(BJ) against r²SCAN+rVV10": {"on_each_member's_sign": {"agree": 2, "disagree": 0}, "on_each_pair's_order": {"agree": 1, "disagree": 0}, "mean_difference": 0.15, "mean_absolute_difference_as_percent_of_the_mean_size": 10.6, "mean_absolute_difference_in_changes_between_members_as_percent_of_their_mean_size": 0.0}, "rev-vdW-DF2 against r²SCAN+rVV10": {"on_each_member's_sign": {"agree": 2, "disagree": 0}, "on_each_pair's_order": {"agree": 1, "disagree": 0}, "mean_difference": 0.005, "mean_absolute_difference_as_percent_of_the_mean_size": 1.1, "mean_absolute_difference_in_changes_between_members_as_percent_of_their_mean_size": 60.0}, "ωB97M-V against r²SCAN+rVV10": {"on_each_member's_sign": {"agree": 2, "disagree": 0}, "on_each_pair's_order": {"agree": 1, "disagree": 0}, "mean_difference": 0.08, "mean_absolute_difference_as_percent_of_the_mean_size": 5.7, "mean_absolute_difference_in_changes_between_members_as_percent_of_their_mean_size": 0.0}, "CCSD(T) on a cluster against r²SCAN+rVV10": {"on_each_member's_sign": {"agree": 2, "disagree": 0}, "on_each_pair's_order": {"agree": 1, "disagree": 0}, "mean_difference": 0.225, "mean_absolute_difference_as_percent_of_the_mean_size": 15.9, "mean_absolute_difference_in_changes_between_members_as_percent_of_their_mean_size": 20.0}, "RPBE against r²SCAN+rVV10": {"on_each_member's_sign": {"agree": 2, "disagree": 0}, "on_each_pair's_order": {"agree": 0, "disagree": 0, "too_close_to_tell": 1}, "mean_difference": 0.15, "mean_absolute_difference_as_percent_of_the_mean_size": 10.6, "mean_absolute_difference_in_changes_between_members_as_percent_of_their_mean_size": 80.0}}}, {"quantity": "the largest rise on the whole way from the reactants to the products, any desorption included, in eV", "methods_and_checks": ["Plane-wave PAW DFT on slabs in the DFT code, with no zero-point terms. A learned potential proposed the structures, r²SCAN+rVV10 converged them, and any other method is a single point on those. Where 17 saddles from the same search were set against experiments, mostly for small molecules on silicon and metals, r²SCAN+rVV10's energy from the gas was off by 0.38 eV on average (70% of their mean size), and too low in 16. Against seven measured activation energies of eliminations from silanes, halodisilanes and germanes in the gas, r²SCAN+rVV10 with zero-point terms was off by 0.18 eV on average (8%), and missed our mark on the changes between like reactions (0.28 eV off, or about 100% of their mean size). On those molecules ωB97M-V (7%) and CCSD(T) (5%) met our marks. The highest step of one atom's removal didn't predict the measured activation energies of eight whole etches of Si and SiO₂, and missed our mark. Three of those, all by halogens or their atoms, had a stage for which no path to a stable product was found, and the other five were off by 0.8 eV on average (about 80%). RPBE has no dispersion term, so can put a state that dispersion binds, as it does a large adsorbed molecule, far too high. The methods' agreement is therefore also counted without it. A value “on a cluster” is a hybrid's on the slab, corrected to the named method on a cluster that is cut from it, and so isn't independent of that hybrid's."], "members": [{"member": "(OH)", "r²SCAN+rVV10": 1.39, "CCSD(T) on a cluster": 1.61, "HSE06-D3(BJ)": 1.54, "rev-vdW-DF2": 1.38, "RPBE": 1.56, "ωB97M-V": 1.47}, {"member": "F", "r²SCAN+rVV10": 1.44, "CCSD(T) on a cluster": 1.67, "HSE06-D3(BJ)": 1.59, "rev-vdW-DF2": 1.46, "RPBE": 1.57, "ωB97M-V": 1.52}], "agreement": {"margin": 0.03, "all methods but CCSD(T) on a cluster and RPBE": {"on_each_member's_sign": {"agree": 2, "disagree": 0}, "on_each_pair's_order": {"agree": 1, "disagree": 0}}, "all methods": {"on_each_member's_sign": {"agree": 2, "disagree": 0}, "on_each_pair's_order": {"agree": 0, "disagree": 0, "too_close_to_tell": 1}}, "HSE06-D3(BJ) against r²SCAN+rVV10": {"on_each_member's_sign": {"agree": 2, "disagree": 0}, "on_each_pair's_order": {"agree": 1, "disagree": 0}, "mean_difference": 0.15, "mean_absolute_difference_as_percent_of_the_mean_size": 10.6, "mean_absolute_difference_in_changes_between_members_as_percent_of_their_mean_size": 0.0}, "rev-vdW-DF2 against r²SCAN+rVV10": {"on_each_member's_sign": {"agree": 2, "disagree": 0}, "on_each_pair's_order": {"agree": 1, "disagree": 0}, "mean_difference": 0.005, "mean_absolute_difference_as_percent_of_the_mean_size": 1.1, "mean_absolute_difference_in_changes_between_members_as_percent_of_their_mean_size": 60.0}, "ωB97M-V against r²SCAN+rVV10": {"on_each_member's_sign": {"agree": 2, "disagree": 0}, "on_each_pair's_order": {"agree": 1, "disagree": 0}, "mean_difference": 0.08, "mean_absolute_difference_as_percent_of_the_mean_size": 5.7, "mean_absolute_difference_in_changes_between_members_as_percent_of_their_mean_size": 0.0}, "CCSD(T) on a cluster against r²SCAN+rVV10": {"on_each_member's_sign": {"agree": 2, "disagree": 0}, "on_each_pair's_order": {"agree": 1, "disagree": 0}, "mean_difference": 0.225, "mean_absolute_difference_as_percent_of_the_mean_size": 15.9, "mean_absolute_difference_in_changes_between_members_as_percent_of_their_mean_size": 20.0}, "RPBE against r²SCAN+rVV10": {"on_each_member's_sign": {"agree": 2, "disagree": 0}, "on_each_pair's_order": {"agree": 0, "disagree": 0, "too_close_to_tell": 1}, "mean_difference": 0.15, "mean_absolute_difference_as_percent_of_the_mean_size": 10.6, "mean_absolute_difference_in_changes_between_members_as_percent_of_their_mean_size": 80.0}}}, {"quantity": "the saddle's energy from the gas, in eV", "methods_and_checks": ["Plane-wave PAW DFT on slabs in the DFT code, with no zero-point terms. A learned potential proposed the structures, r²SCAN+rVV10 converged them, and any other method is a single point on those. Where 17 saddles from the same search were set against experiments, mostly for small molecules on silicon and metals, r²SCAN+rVV10's energy from the gas was off by 0.38 eV on average (70% of their mean size), and too low in 16. Against seven measured activation energies of eliminations from silanes, halodisilanes and germanes in the gas, r²SCAN+rVV10 with zero-point terms was off by 0.18 eV on average (8%), and missed our mark on the changes between like reactions (0.28 eV off, or about 100% of their mean size). On those molecules ωB97M-V (7%) and CCSD(T) (5%) met our marks. The highest step of one atom's removal didn't predict the measured activation energies of eight whole etches of Si and SiO₂, and missed our mark. Three of those, all by halogens or their atoms, had a stage for which no path to a stable product was found, and the other five were off by 0.8 eV on average (about 80%). RPBE has no dispersion term, so can put a state that dispersion binds, as it does a large adsorbed molecule, far too high. The methods' agreement is therefore also counted without it. A value “on a cluster” is a hybrid's on the slab, corrected to the named method on a cluster that is cut from it, and so isn't independent of that hybrid's."], "members": [{"member": "(OH)", "r²SCAN+rVV10": 0.02, "CCSD(T) on a cluster": 0.44, "HSE06-D3(BJ)": 0.26, "rev-vdW-DF2": 0.14, "RPBE": 0.78, "ωB97M-V": 0.28}, {"member": "F", "r²SCAN+rVV10": 0.12, "CCSD(T) on a cluster": 0.55, "HSE06-D3(BJ)": 0.37, "rev-vdW-DF2": 0.25, "RPBE": 0.86, "ωB97M-V": 0.38}], "agreement": {"margin": 0.03, "all methods but CCSD(T) on a cluster and RPBE": {"on_each_member's_sign": {"agree": 1, "disagree": 0, "too_close_to_tell": 1}, "on_each_pair's_order": {"agree": 1, "disagree": 0}}, "all methods": {"on_each_member's_sign": {"agree": 1, "disagree": 0, "too_close_to_tell": 1}, "on_each_pair's_order": {"agree": 1, "disagree": 0}}, "HSE06-D3(BJ) against r²SCAN+rVV10": {"on_each_member's_sign": {"agree": 1, "disagree": 0, "too_close_to_tell": 1}, "on_each_pair's_order": {"agree": 1, "disagree": 0}, "mean_difference": 0.245, "mean_absolute_difference_as_percent_of_the_mean_size": 350.0, "mean_absolute_difference_in_changes_between_members_as_percent_of_their_mean_size": 10.0}, "rev-vdW-DF2 against r²SCAN+rVV10": {"on_each_member's_sign": {"agree": 1, "disagree": 0, "too_close_to_tell": 1}, "on_each_pair's_order": {"agree": 1, "disagree": 0}, "mean_difference": 0.125, "mean_absolute_difference_as_percent_of_the_mean_size": 178.6, "mean_absolute_difference_in_changes_between_members_as_percent_of_their_mean_size": 10.0}, "ωB97M-V against r²SCAN+rVV10": {"on_each_member's_sign": {"agree": 1, "disagree": 0, "too_close_to_tell": 1}, "on_each_pair's_order": {"agree": 1, "disagree": 0}, "mean_difference": 0.26, "mean_absolute_difference_as_percent_of_the_mean_size": 371.4, "mean_absolute_difference_in_changes_between_members_as_percent_of_their_mean_size": 0.0}, "CCSD(T) on a cluster against r²SCAN+rVV10": {"on_each_member's_sign": {"agree": 1, "disagree": 0, "too_close_to_tell": 1}, "on_each_pair's_order": {"agree": 1, "disagree": 0}, "mean_difference": 0.425, "mean_absolute_difference_as_percent_of_the_mean_size": 607.1, "mean_absolute_difference_in_changes_between_members_as_percent_of_their_mean_size": 10.0}, "RPBE against r²SCAN+rVV10": {"on_each_member's_sign": {"agree": 1, "disagree": 0, "too_close_to_tell": 1}, "on_each_pair's_order": {"agree": 1, "disagree": 0}, "mean_difference": 0.75, "mean_absolute_difference_as_percent_of_the_mean_size": 1071.4, "mean_absolute_difference_in_changes_between_members_as_percent_of_their_mean_size": 20.0}}}, {"quantity": "the adsorption energy, in eV", "methods_and_checks": ["Plane-wave PAW DFT on slabs in the DFT code, with no zero-point terms. A learned potential proposed the structures, r²SCAN+rVV10 converged them, and any other method is a single point on those. Where 17 saddles from the same search were set against experiments, mostly for small molecules on silicon and metals, r²SCAN+rVV10's energy from the gas was off by 0.38 eV on average (70% of their mean size), and too low in 16. Against seven measured activation energies of eliminations from silanes, halodisilanes and germanes in the gas, r²SCAN+rVV10 with zero-point terms was off by 0.18 eV on average (8%), and missed our mark on the changes between like reactions (0.28 eV off, or about 100% of their mean size). On those molecules ωB97M-V (7%) and CCSD(T) (5%) met our marks. The highest step of one atom's removal didn't predict the measured activation energies of eight whole etches of Si and SiO₂, and missed our mark. Three of those, all by halogens or their atoms, had a stage for which no path to a stable product was found, and the other five were off by 0.8 eV on average (about 80%). RPBE has no dispersion term, so can put a state that dispersion binds, as it does a large adsorbed molecule, far too high. The methods' agreement is therefore also counted without it. A value “on a cluster” is a hybrid's on the slab, corrected to the named method on a cluster that is cut from it, and so isn't independent of that hybrid's."], "members": [{"member": "(OH)", "r²SCAN+rVV10": -1.37, "CCSD(T) on a cluster": -1.17, "HSE06-D3(BJ)": -1.28, "rev-vdW-DF2": -1.24, "RPBE": -0.78, "ωB97M-V": -1.2}, {"member": "F", "r²SCAN+rVV10": -1.31, "CCSD(T) on a cluster": -1.12, "HSE06-D3(BJ)": -1.22, "rev-vdW-DF2": -1.22, "RPBE": -0.7, "ωB97M-V": -1.14}], "agreement": {"margin": 0.03, "all methods but CCSD(T) on a cluster and RPBE": {"on_each_member's_sign": {"agree": 2, "disagree": 0}, "on_each_pair's_order": {"agree": 0, "disagree": 0, "too_close_to_tell": 1}}, "all methods": {"on_each_member's_sign": {"agree": 2, "disagree": 0}, "on_each_pair's_order": {"agree": 0, "disagree": 0, "too_close_to_tell": 1}}, "HSE06-D3(BJ) against r²SCAN+rVV10": {"on_each_member's_sign": {"agree": 2, "disagree": 0}, "on_each_pair's_order": {"agree": 1, "disagree": 0}, "mean_difference": 0.09, "mean_absolute_difference_as_percent_of_the_mean_size": 6.7, "mean_absolute_difference_in_changes_between_members_as_percent_of_their_mean_size": 0.0}, "rev-vdW-DF2 against r²SCAN+rVV10": {"on_each_member's_sign": {"agree": 2, "disagree": 0}, "on_each_pair's_order": {"agree": 0, "disagree": 0, "too_close_to_tell": 1}, "mean_difference": 0.11, "mean_absolute_difference_as_percent_of_the_mean_size": 8.2, "mean_absolute_difference_in_changes_between_members_as_percent_of_their_mean_size": 66.7}, "ωB97M-V against r²SCAN+rVV10": {"on_each_member's_sign": {"agree": 2, "disagree": 0}, "on_each_pair's_order": {"agree": 1, "disagree": 0}, "mean_difference": 0.17, "mean_absolute_difference_as_percent_of_the_mean_size": 12.7, "mean_absolute_difference_in_changes_between_members_as_percent_of_their_mean_size": 0.0}, "CCSD(T) on a cluster against r²SCAN+rVV10": {"on_each_member's_sign": {"agree": 2, "disagree": 0}, "on_each_pair's_order": {"agree": 1, "disagree": 0}, "mean_difference": 0.195, "mean_absolute_difference_as_percent_of_the_mean_size": 14.6, "mean_absolute_difference_in_changes_between_members_as_percent_of_their_mean_size": 16.7}, "RPBE against r²SCAN+rVV10": {"on_each_member's_sign": {"agree": 2, "disagree": 0}, "on_each_pair's_order": {"agree": 1, "disagree": 0}, "mean_difference": 0.6, "mean_absolute_difference_as_percent_of_the_mean_size": 44.8, "mean_absolute_difference_in_changes_between_members_as_percent_of_their_mean_size": 33.3}}}, {"quantity": "the reaction energy, in eV", "methods_and_checks": ["Plane-wave PAW DFT on slabs in the DFT code, with no zero-point terms. A learned potential proposed the structures, r²SCAN+rVV10 converged them, and any other method is a single point on those. Where 17 saddles from the same search were set against experiments, mostly for small molecules on silicon and metals, r²SCAN+rVV10's energy from the gas was off by 0.38 eV on average (70% of their mean size), and too low in 16. Against seven measured activation energies of eliminations from silanes, halodisilanes and germanes in the gas, r²SCAN+rVV10 with zero-point terms was off by 0.18 eV on average (8%), and missed our mark on the changes between like reactions (0.28 eV off, or about 100% of their mean size). On those molecules ωB97M-V (7%) and CCSD(T) (5%) met our marks. The highest step of one atom's removal didn't predict the measured activation energies of eight whole etches of Si and SiO₂, and missed our mark. Three of those, all by halogens or their atoms, had a stage for which no path to a stable product was found, and the other five were off by 0.8 eV on average (about 80%). RPBE has no dispersion term, so can put a state that dispersion binds, as it does a large adsorbed molecule, far too high. The methods' agreement is therefore also counted without it. A value “on a cluster” is a hybrid's on the slab, corrected to the named method on a cluster that is cut from it, and so isn't independent of that hybrid's."], "members": [{"member": "(OH)", "note": "It's to the lowest product found, which is at another bond or site than the path. The path's own is -0.05 eV in r²SCAN+rVV10. ", "r²SCAN+rVV10": -0.53, "CCSD(T) on a cluster": -0.42, "HSE06-D3(BJ)": -0.38, "rev-vdW-DF2": -0.42, "RPBE": -0.14, "ωB97M-V": -0.46}, {"member": "F", "note": "It's to the lowest product found, which is at another bond or site than the path. The path's own is +0.05 eV in r²SCAN+rVV10.", "r²SCAN+rVV10": -0.47, "CCSD(T) on a cluster": -0.36, "HSE06-D3(BJ)": -0.32, "rev-vdW-DF2": -0.36, "RPBE": -0.07, "ωB97M-V": -0.42}], "agreement": {"margin": 0.03, "all methods but CCSD(T) on a cluster and RPBE": {"on_each_member's_sign": {"agree": 2, "disagree": 0}, "on_each_pair's_order": {"agree": 1, "disagree": 0}}, "all methods": {"on_each_member's_sign": {"agree": 2, "disagree": 0}, "on_each_pair's_order": {"agree": 1, "disagree": 0}}, "HSE06-D3(BJ) against r²SCAN+rVV10": {"on_each_member's_sign": {"agree": 2, "disagree": 0}, "on_each_pair's_order": {"agree": 1, "disagree": 0}, "mean_difference": 0.15, "mean_absolute_difference_as_percent_of_the_mean_size": 30.0, "mean_absolute_difference_in_changes_between_members_as_percent_of_their_mean_size": 0.0}, "rev-vdW-DF2 against r²SCAN+rVV10": {"on_each_member's_sign": {"agree": 2, "disagree": 0}, "on_each_pair's_order": {"agree": 1, "disagree": 0}, "mean_difference": 0.11, "mean_absolute_difference_as_percent_of_the_mean_size": 22.0, "mean_absolute_difference_in_changes_between_members_as_percent_of_their_mean_size": 0.0}, "ωB97M-V against r²SCAN+rVV10": {"on_each_member's_sign": {"agree": 2, "disagree": 0}, "on_each_pair's_order": {"agree": 1, "disagree": 0}, "mean_difference": 0.06, "mean_absolute_difference_as_percent_of_the_mean_size": 12.0, "mean_absolute_difference_in_changes_between_members_as_percent_of_their_mean_size": 33.3}, "CCSD(T) on a cluster against r²SCAN+rVV10": {"on_each_member's_sign": {"agree": 2, "disagree": 0}, "on_each_pair's_order": {"agree": 1, "disagree": 0}, "mean_difference": 0.11, "mean_absolute_difference_as_percent_of_the_mean_size": 22.0, "mean_absolute_difference_in_changes_between_members_as_percent_of_their_mean_size": 0.0}, "RPBE against r²SCAN+rVV10": {"on_each_member's_sign": {"agree": 2, "disagree": 0}, "on_each_pair's_order": {"agree": 1, "disagree": 0}, "mean_difference": 0.395, "mean_absolute_difference_as_percent_of_the_mean_size": 79.0, "mean_absolute_difference_in_changes_between_members_as_percent_of_their_mean_size": 16.7}}}]}